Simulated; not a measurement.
{"formula": "CaNbO3", "space_group": "Pnma", "property": "band gap", "method": {"name": "HSE06, without phonons or spin–orbit coupling", "program": "dft", "known_error": "In our tests HSE06 closed several narrow gaps, of up to 0.3 eV, and an optical one of 0.75 eV. A zero can also be false where the real crystal has a lower symmetry."}, "notes": ["The calculation keeps the crystal's symmetry, so it could miss a gap that needs orbitals or charges to order, or atoms to pair."], "values": {"band_gap_eV": 0.0}, "structure": {"cell": {"a": 5.654, "b": 7.871, "c": 5.494}, "sites": [["Ca", "4c", 0.0516, 0.25, 0.4904], ["Nb", "4a", 0, 0, 0], ["O", "4c", 0.4748, 0.25, 0.5842], ["O", "8d", 0.2043, 0.5445, 0.6999]], "relaxed_in": "r²SCAN", "starting_structure": "a calculated one from the Materials Project"}, "ground_state": {"method": "r²SCAN", "program": "dft", "energy_above_hull_meV_per_atom": 62, "band_gap_eV": 0.0, "magnetic_order": "none"}, "run_times": {"this_property": ["HSE06 single point with band energies (20 atoms, 64 k-points, bands at 4 k-points): 3.7 min on 16 vCPUs (Intel Xeon).", "HSE06 single point, with its SCF unconverged, 2 runs (20 atoms, 64 k-points): 19 to 35 s each on 16 vCPUs (AMD EPYC).", "Together these used 74 vCPU-minutes."]}}